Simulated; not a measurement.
{"formula": "Ca4Nb2O9", "space_group": "P1", "property": "refractive index and optical absorption", "method": {"name": "r²SCAN by independent particles, moved to HSE06's gap, without excitons, local fields, phonons or spin–orbit coupling", "program": "dft", "known_error": "In our tests on 54 crystals with direct gaps over 1.2 eV, it missed the refractive index measured below the gap by 3% on average, while Abbe numbers were about a quarter too high, and absorption near the edge was often only half the measured."}, "notes": ["The onsets share the error of HSE06's gap. In our tests on 35 oxides of early transition metals to which it gave over 4 eV, HSE06's gap was always wider than the measured one, mostly an edge of absorption, by 1.0 eV on average.", "The remaining notes are on the crystal's structure and ground state.", "In a wide-gap oxide of Ti, V, Nb, Ta, Mo or W, the gap in r²SCAN is typically 0 to 15% below the measured edge of absorption, by our tests."], "caution": "The crystal's structure or ground state is in some doubt; see the notes after the results.", "values": {"refractive_index_at_long_wavelengths": 2.03, "electronic_permittivity": 4.11, "refractive_index_at_589_nm": 2.08, "refractive_index_at_589_nm_by_polarisation": {"at 56° from a": 2.05, "at 51° from c": 2.08, "at 42° from c": 2.1}, "birefringence_at_long_wavelengths": 0.049, "birefringence_at_589_nm": 0.053, "abbe_number": 30, "onset_of_direct_absorption_at_1_per_μm_eV": 4.74, "onset_above_band_gap_eV": 0.66, "onset_of_direct_absorption_at_10_per_μm_eV": 5.18, "direct_absorption_at_589_nm_per_μm": 0, "efficiency_of_an_ideal_solar_cell_0.5_μm_thick_by_direct_absorption_percent": 0.0}, "structure": {"cell": {"a": 7.99, "b": 9.755, "c": 11.318, "alpha": 72.41, "beta": 88.57, "gamma": 67.22}, "sites": [["Ca", "1a", 0, 0, 0], ["Ca", "1a", 0.0021, 0.0016, 0.5005], ["Ca", "1a", 0.0559, 0.3667, 0.3838], ["Ca", "1a", 0.1301, 0.316, 0.9272], ["Ca", "1a", 0.2255, 0.0132, 0.7352], ["Ca", "1a", 0.2985, 0.9614, 0.2669], ["Ca", "1a", 0.3274, 0.343, 0.6665], ["Ca", "1a", 0.3809, 0.6962, 0.0716], ["Ca", "1a", 0.4679, 0.6488, 0.5947], ["Ca", "1a", 0.5349, 0.3571, 0.4083], ["Ca", "1a", 0.6242, 0.3002, 0.9338], ["Ca", "1a", 0.6722, 0.6622, 0.3375], ["Ca", "1a", 0.7024, 0.0384, 0.7245], ["Ca", "1a", 0.7797, 0.9852, 0.2654], ["Ca", "1a", 0.8768, 0.6755, 0.0753], ["Ca", "1a", 0.9401, 0.6417, 0.6176], ["Nb", "1a", 0.1552, 0.672, 0.3437], ["Nb", "1a", 0.1662, 0.6864, 0.8328], ["Nb", "1a", 0.3243, 0.3414, 0.1566], ["Nb", "1a", 0.4873, 0.016, 0.4933], ["Nb", "1a", 0.5052, 0.998, 0.9979], ["Nb", "1a", 0.6776, 0.661, 0.8392], ["Nb", "1a", 0.8314, 0.3188, 0.1695], ["Nb", "1a", 0.8454, 0.3302, 0.6593], ["O", "1a", 0.0113, 0.7958, 0.4376], ["O", "1a", 0.0176, 0.8755, 0.7147], ["O", "1a", 0.0482, 0.3588, 0.7267], ["O", "1a", 0.0635, 0.3945, 0.1531], ["O", "1a", 0.0899, 0.7538, 0.9758], ["O", "1a", 0.1386, 0.844, 0.1952], ["O", "1a", 0.2219, 0.4641, 0.4646], ["O", "1a", 0.2442, 0.573, 0.7144], ["O", "1a", 0.2688, 0.008, 0.9416], ["O", "1a", 0.308, 0.923, 0.5305], ["O", "1a", 0.3172, 0.4535, 0.985], ["O", "1a", 0.3225, 0.5009, 0.2236], ["O", "1a", 0.3492, 0.1991, 0.3499], ["O", "1a", 0.3628, 0.1485, 0.11], ["O", "1a", 0.3831, 0.7333, 0.8356], ["O", "1a", 0.3961, 0.6618, 0.3913], ["O", "1a", 0.4123, 0.1112, 0.6262], ["O", "1a", 0.4576, 0.1934, 0.8636], ["O", "1a", 0.5291, 0.8193, 0.1443], ["O", "1a", 0.5876, 0.8922, 0.3823], ["O", "1a", 0.6018, 0.3456, 0.6107], ["O", "1a", 0.6184, 0.2665, 0.1735], ["O", "1a", 0.6407, 0.8582, 0.9002], ["O", "1a", 0.6505, 0.7997, 0.6687], ["O", "1a", 0.6792, 0.497, 0.7837], ["O", "1a", 0.6875, 0.5482, 0.0223], ["O", "1a", 0.6962, 0.0741, 0.4899], ["O", "1a", 0.7271, 0.0044, 0.0607], ["O", "1a", 0.7562, 0.4311, 0.2901], ["O", "1a", 0.7762, 0.5409, 0.5396], ["O", "1a", 0.8571, 0.1588, 0.806], ["O", "1a", 0.9127, 0.2455, 0.0298], ["O", "1a", 0.9413, 0.6056, 0.8548], ["O", "1a", 0.9487, 0.6474, 0.2752], ["O", "1a", 0.984, 0.1286, 0.2885], ["O", "1a", 0.9886, 0.2083, 0.5643]], "relaxed_in": "r²SCAN", "starting_structure": "a calculated one from the Materials Project"}, "ground_state": {"method": "r²SCAN", "program": "dft", "energy_above_hull_meV_per_atom": 23, "magnetic_order": "none"}, "notes_on_the_results": {"notes": ["Every transition is moved up by 1.04 eV, which makes the least direct gap 4.15 eV, as in HSE06. The band gap in HSE06 is 4.08 eV, and without phonons nothing is absorbed between the two. The calculated cell is nearly 3 copies of a smaller one, whose bands it folds together, so the least direct gap here may be an indirect gap of that smaller cell.", "The transition across r²SCAN's least direct gap, at Γ in this cell's folded zone, is forbidden or nearly so: its Kane energy 2|p|²/m is under 0.01 eV. The first transition at that point whose mean Kane energy is 1 eV or more lies 1.55 eV higher.", "Direct absorption that is under 1 per μm, but can still matter in a thick piece, begins at the least direct gap of 4.15 eV.", "Some polarisation reaches 1 per μm at 4.61 eV, and at 4.81 eV all of them do, a spread of 0.20 eV. The first polarisation lies at 54° from c and the last at 32° from c, 83° apart.", "Up to 11 eV, the mean ε₂, smoothed by 0.1 eV, has peaks of 6.5 at 6.5 eV and 5.3 at 9.7 eV.", "The remaining notes are on the crystal's structure and ground state.", "The crystal lies 23 meV per atom above another structure of this formula, one from the Materials Project in space group P2_1/c."]}, "run_times": {"this_property": ["HSE06 single point with band energies (60 atoms, 8 k-points, bands at 4 k-points): 56 s on 32 vCPUs (AMD EPYC).", "r²SCAN single point with independent-particle optics (60 atoms, 24 k-points, 529 bands, k·p interpolation between the k-points): 2.9 min on 16 vCPUs (AMD EPYC).", "r²SCAN single point with independent-particle optics (60 atoms, 24 k-points, 1 k-point for the optics, 211 empty bands): 2.0 min on 16 vCPUs (AMD EPYC).", "Together these used 1.8 vCPU-hours."]}}